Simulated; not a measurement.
{"formula": "SrMgCr2O8", "space_group": "P-3m1", "property": "relaxed structure and formation energy", "method": {"name": "r²SCAN", "program": "dft", "known_error": "On oxides and halides in our tests, it missed measured formation enthalpies by 0.07 eV per atom and volumes by 1% on average. Its competing phases and elements may have used any of our builds. Put on one zero, their energies agreed within 0.13 meV per atom in nine of ten, but about one magnetic run in fifty ended in another state."}, "notes": ["A learned potential took the relaxation's first steps, and DFT finished it. No distortion of lower symmetry was looked for, except any that an order of spins or orbitals brings, so the crystal may be unstable against one.", "The hull is built from a list of measured and predicted phases of these elements, in the same method. Most of those were relaxed by a learned potential and then loosely by DFT, which in a few left the potential's cell as it was.", "In our tests the cohesive energies of 22 transition metals missed by 0.4 eV per atom on average, and a compound carries its elements' errors in proportion.", "A label such as O1 counts that element's sites, in the structure's order.", "Our list of phases has no other structure of this formula, so none was compared.", "In a chromate or an alkali metal's vanadate, the gap in r²SCAN can be too wide, as four were by 15 to 23% in our tests."], "values": {"formation_energy_eV_per_atom": -2.393, "energy_above_hull_meV_per_atom": 22, "cohesive_energy_eV_per_atom": 5.16, "band_gap_eV": 2.82, "gap_is_direct": false, "least_direct_gap_eV": 2.89, "density_g_per_cm3": 3.28, "volume_Å3_per_atom": 14.49, "magnetic_order": "none", "dimensions_of_bonding": 3, "is_polar": false, "nearest_neighbours_Å": {"Cr–O": 1.62, "Mg–O": 2.05, "Sr–O": 2.62}, "neighbours": {"Sr": "12 O (6 at 2.62 and 6 at 3.13 Å)", "Mg": "6 O at 2.05 Å [MgO₆ octahedron, angles 83 to 97°]", "Cr": "4 O (1 at 1.62 and 3 at 1.64 Å) [CrO₄ tetrahedron]", "O1": "1 Cr at 1.62 Å and 3 Sr at 3.13 Å", "O2": "1 Cr at 1.64 Å, 1 Mg at 2.05 Å and 1 Sr at 2.62 Å"}, "shortest_distances_of_other_pairs_Å": {"Sr–Mg": 3.42, "Sr–Cr": 3.51, "Mg–Cr": 3.63}, "lowest_mixture_of_other_formulas": [{"formula": "MgCrO4", "space_group": "Cmcm", "share_of_atoms": 0.5, "formation_energy_eV_per_atom": -2.278, "structure_is_from": "the Materials Project"}, {"formula": "SrCrO4", "space_group": "P2_1/c", "share_of_atoms": 0.5, "formation_energy_eV_per_atom": -2.553, "structure_is_from": "the Materials Project"}], "energy_above_that_mixture_meV_per_atom": 22}, "structure": {"cell": {"a": 5.418, "c": 6.842}, "sites": [["Sr", "1a", 0, 0, 0], ["Mg", "1b", 0, 0, 0.5], ["Cr", "2d", "1/3", "2/3", 0.2312], ["O", "2d", "1/3", "2/3", 0.9947], ["O", "6i", 0.1671, 0.8329, 0.3063]], "relaxed_in": "r²SCAN", "before_relaxation": {"source": "a calculated one from the Alexandria database", "space_group": "P-3m1", "cell": {"a": 5.498, "c": 6.946}, "sites": [["Sr", "1a", 0, 0, 0], ["Mg", "1b", 0, 0, 0.5], ["Cr", "2d", "1/3", "2/3", 0.2321], ["O", "2d", "1/3", "2/3", 0.9957], ["O", "6i", 0.1664, 0.8336, 0.306]]}}, "notes_on_the_results": {"notes": ["Through its 12 O, Sr shares faces with 2 Mg, and edges with 6 Sr and 6 Cr. Through its 6 O, Mg shares faces with 2 Sr, and corners with 6 Cr. Through its 4 O, Cr shares edges with 3 Sr, and corners with 3 Mg.", "The formation energy is relative to fcc Sr (ferromagnetic in r²SCAN, unlike the real metal; the moments lower that metal by about 8 meV per Sr atom), hcp Mg, antiferromagnetic bcc Cr and O₂ molecules.", "The relaxed crystal is itself among the listed phases, one from Alexandria.", "No moments survive from a start with parallel spins.", "The band gap is indirect, from Γ to a point near k = (0, 0.39, 0.32). The least direct gap lies at Γ. Here k is in the reciprocal axes of the conventional cell."]}, "run_times": {"relaxation_and_ground_state": ["The learned potential PET-OMat, first guess at the structure, which DFT may not use (12 atoms): 8 s on 4 vCPUs (AMD EPYC).", "r²SCAN single point, 2 runs (12 atoms): 10 s (288 k-points) and 11 s (72 k-points, spin-polarised) on 4 vCPUs (AMD EPYC).", "r²SCAN relaxation (12 atoms, 72 k-points, 5 steps): 9 s on 4 vCPUs (AMD EPYC).", "r²SCAN single point with band energies, 2 runs (12 atoms, 72 k-points): 7 s (bands at 19 k-points) and 12 s (bands at 61 k-points) on 4 vCPUs (AMD EPYC).", "Together these used 3.8 vCPU-minutes."]}}